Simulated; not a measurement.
{"formula": "Ti6NbGa5", "space_group": "Immm", "property": "plasma frequency and Fermi velocity", "method": {"name": "r²SCAN", "program": "The DFT code and BoltzTraP2 26.3.1", "known_error": "In our tests on 28 metals, its plasma frequencies missed the measured ones by 13% in the median and were mostly too high, most of all in the magnets Fe and FeSn, at 1.7 and 2.6 times the measured."}, "notes": ["BoltzTraP2 interpolated the bands from 454 irreducible k-points. The sums over the Fermi surface are at 300 K, without spin–orbit coupling. The plasma frequency is Drude's, unscreened. All electrons are taken to have one mean free path λ, which isn't calculated. Correlations that make electrons heavier are left out.", "These are the figures of the magnetic order that is given, and can change much with that order."], "caution": "The crystal's structure or ground state is in some doubt; see the notes after the results.", "structure": {"cell": {"a": 4.538, "b": 6.088, "c": 13.779}, "sites": [["Ti", "4g", 0, 0.2634, 0], ["Ti", "8l", 0, 0.2469, 0.3286], ["Nb", "2b", 0, 0.5, 0.5], ["Ga", "2c", 0.5, 0.5, 0], ["Ga", "4i", 0, 0, 0.1521], ["Ga", "4j", 0.5, 0, 0.3331]], "relaxed_in": "r²SCAN", "starting_structure": "a calculated one from the Alexandria database"}, "values": {"plasma_frequency_eV": 2.08, "rms_fermi_velocity_1e5_m_per_s": 2.02, "resistivity_times_mean_free_path_1e-16_ohm_m2": 23.8, "lowest_plasma_frequency_eV": 1.79, "highest_plasma_frequency_eV": 2.29, "resistivity_times_mean_free_path_along_best_axis_1e-16_ohm_m2": 20.7, "resistivity_times_mean_free_path_along_worst_axis_1e-16_ohm_m2": 30.4, "spin_polarisation_of_current_percent": 40}, "ground_state": {"method": "r²SCAN", "program": "dft", "energy_above_hull_meV_per_atom": 61, "magnetic_order": "ferromagnetic", "kind_of_order_is_decided_in_this_method": false}, "notes_on_the_results": {"notes": ["The plasma frequency is 2.29 eV along b, 2.12 along a and 1.79 along c, with a root mean square of 2.08.", "The resistivity times λ is 20.7 × 10⁻¹⁶ Ω m² along b, 22.4 along a and 30.4 along c, with a harmonic mean of 23.8.", "The mean plasma frequency is 1.74 eV for the majority spin and 1.14 eV for the minority spin, which add in squares. In these sums the two spins have 0.43 and 0.21 states per eV and atom, with root-mean-square velocities of 2.06 and 1.93 × 10⁵ m/s. With one relaxation time, the current's spin polarisation is 40%, in favour of the majority spin.", "The remaining notes are on the crystal's structure and ground state.", "The magnetic order is undecided, since the lowest states are too close to rank with confidence. DFT often gives a metal weak moments that the real one lacks, so this one's may not be real."]}, "run_times": {"this_property": ["r²SCAN single point with band energies, 5 runs (12 atoms, 480 k-points, spin-polarised): from 20 s (bands at 77 k-points) to 50 s (bands at 320 k-points) on 16 vCPUs (AMD EPYC), summing to 3.2 min.", "BoltzTraP2, band interpolation and Boltzmann transport, 3 runs (12 atoms, 14 bands): from 5 s (192 irreducible k-points) to 6 s (77 irreducible k-points) on 4 vCPUs (AMD EPYC), summing to 16 s.", "Together these used 52 vCPU-minutes."]}}